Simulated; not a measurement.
{"material": "amorphous Nb₀.₇Hf₀.₃O₂.₀₁N₀.₂₂ on GaN", "family": "amorphous insulators on GaN and silicon carbide", "design": {"channel": "GaN", "host": "Nb", "guest": "Hf", "share": 0.3, "nitrogen": 0.1}, "what": "band alignment of amorphous Nb₀.₇Hf₀.₃O₂.₀₁N₀.₂₂ on GaN(0001)", "method": "The line-up is the mean of 10 stacks in r²SCAN, and the insulator's edges are the median of 6 vibrating cells in dielectric-dependent PBE0. All were quenched with the learned potential PET-MAD. The channel's edges are HSE06's, with spin–orbit coupling. The code is our DFT code, but for the channel's lattice and spin–orbit shift and the permittivity, which are VASP's. The interfaces are abrupt, with no interlayer. A stack has a gap if r²SCAN gives it over 0.3 eV at its one k-point. The others are averaged in, and the barriers are unsound if they are the majority. The optical permittivity is from r²SCAN in VASP.", "check_against_measurements": {"summary": "Barriers for holes were compared with 18 photoemission values from three groups, mostly of simple oxides on GaN. A change of insulator within one group's values was 0.63 eV off, against 1.03 eV for predicting no change, but among the metal oxides alone it was hardly better than predicting no change. Barriers for electrons failed the same check (1.6 eV off, no better than no change), and oxynitrides, the interface's own dipole and the other properties are unchecked.", "properties": {"barrier for holes": {"bar": "missed, with an error in a change of 0.63 eV, where 0.5 was allowed and predicting no change gives 1.03", "least_change_taken_as_resolved": "0.65 eV"}}, "failed": {"barrier for electrons": "an error in a change of 1.63 eV, against a bar of 0.50 and 1.60 for predicting no change"}}, "known_limit": "Against 12 measured cases on GaN and SiC, ten of this method's conduction edges were within about 0.8 eV, as often high as low. MgO's was about 3 eV too low, and that of an oxide of Al and Ti 1.5 eV too high. So a change in the barrier for electrons between insulators was no better than predicting none.", "caveats": ["By our own rule, a cell is partly crystallised if its cations' strongest Bragg peak is over half a perfect crystal's. Glassy ones have 0.15 to 0.4 of it, and some lie between.", "The hybrid's gaps of these glasses can miss those of real films by about 2 eV either way. Silica's is 9.9 eV against a measured 8.9 (Afanas'ev and Stesmans, 2000), and MgO's barriers on GaN are 2.3 eV for holes and 0.1 for electrons, against a measured 1.2 and 2.8 (Supardan and colleagues, 2019)."], "percent_of_stacks_with_a_gap": 100.0, "channel_gap_ev": 3.154, "values": {"electron_barrier_ev": 0.819, "hole_barrier_ev": 0.467, "insulator_gap_ev": 4.44}, "standard_errors_of_sampling": {"electron_barrier_ev": 0.109, "hole_barrier_ev": 0.113, "insulator_gap_ev": 0.09}, "partly_crystallised_but_counted_with_the_rest": {"stacks": "0 of 10", "cells_of_the_glass": "0 of 6"}, "definitions": "The barrier for holes is the channel's valence edge less the insulator's, and that for electrons is the insulator's conduction edge less the channel's. By our own rule, the glass's valence edge passes over one filled level for every 20 anions, which in oxides usually puts it 0.2 to 0.7 eV under the highest, and with nitrogen can put it further. Its conduction edge passes over up to as many empty levels that are spread over fewer than ten atoms.", "run_times": ["r²SCAN and HSE06 on the channel's crystal in our DFT code (4 atoms): 11 s on 16 vCPUs (Intel Xeon).", "melt, quench and vibrations of the glass with PET-MAD, 6 runs (97 atoms): 1,223 to 1,701 s each on 4 vCPUs (AMD EPYC).", "r²SCAN relaxation of the glass in our DFT code, 6 runs (97 atoms): 277 to 909 s each on 16 vCPUs (Intel Xeon).", "levels of the glass in our DFT code, once with HSE06 and twice with dielectric-dependent PBE0, 6 runs (97 atoms): 410 to 1,026 s each on 16 vCPUs (AMD EPYC, Intel Xeon).", "melt and quench of the insulator on the channel with PET-MAD, 10 runs (283 atoms): 596 to 1,910 s each on 16 vCPUs (AMD EPYC, Intel Xeon).", "r²SCAN relaxation of the stack in our DFT code, 10 runs (373 atoms): 448 to 1,454 s each on 16 vCPUs (Intel Xeon)."]}